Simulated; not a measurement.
{"formula": "Hf3Ni", "space_group": "Pm-3n", "property": "plasma frequency and Fermi velocity", "method": {"name": "r²SCAN", "program": "The DFT code and BoltzTraP2 26.3.1", "known_error": "In our tests on 28 metals, its plasma frequencies missed the measured ones by 13% in the median and were mostly too high, most of all in the magnets Fe and FeSn, at 1.7 and 2.6 times the measured."}, "notes": ["BoltzTraP2 interpolated the bands from 344 irreducible k-points. The sums over the Fermi surface are at 300 K, without spin–orbit coupling. The plasma frequency is Drude's, unscreened. All electrons are taken to have one mean free path λ, which isn't calculated. Correlations that make electrons heavier are left out."], "values": {"plasma_frequency_eV": 4.14, "rms_fermi_velocity_1e5_m_per_s": 3.09, "resistivity_times_mean_free_path_1e-16_ohm_m2": 10.0}, "structure": {"cell": {"a": 5.315}, "sites": [["Hf", "6c", 0.25, 0, 0.5], ["Ni", "2a", 0, 0, 0]], "relaxed_in": "r²SCAN", "starting_structure": "a guess, made by putting other elements into a known structure and scaling its cell"}, "ground_state": {"method": "r²SCAN", "program": "dft", "energy_above_hull_meV_per_atom": 249, "magnetic_order": "none"}, "notes_on_the_results": {"notes": ["On their own k-mesh, these sums have 1.29 states per eV and atom at the Fermi level.", "The remaining notes are on the crystal's structure and ground state.", "Another structure of this formula, one from Alexandria in space group Cmcm, lies 233 meV per atom below the crystal."]}, "run_times": {"this_property": ["r²SCAN single point with band energies, 4 runs (8 atoms, 500 k-points): from 21 s (bands at 28 k-points) to 44 s (bands at 140 k-points) on 4 vCPUs (Intel Xeon), summing to 2.0 min.", "r²SCAN single point with band energies, 5 runs (8 atoms, 500 k-points): from 13 s (bands at 344 k-points) to 28 s (bands at 320 k-points) on 16 vCPUs (Intel Xeon), summing to 99 s.", "BoltzTraP2, band interpolation and Boltzmann transport, 4 runs (8 atoms, 8 bands): from 4 s (28 irreducible k-points) to 5 s (344 irreducible k-points) on 4 vCPUs (AMD EPYC), summing to 17 s.", "Together these used 35 vCPU-minutes."]}}